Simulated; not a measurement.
{"formula": "Hg3S2Cl2", "space_group": "I2_13", "property": "lattice thermal conductivity", "of": {"temperature_K": 600}, "method": {"name": "the phonons' Boltzmann equation with three-phonon, four-phonon and isotope scattering, and wave-like tunnelling between branches, on forces from r²SCAN+rVV10", "program": "The DFT code, phono3py 4.13 and FourPhonon 1.3, with our own scripts for the force constants", "known_error": "In our tests near 300 K, some in PBEsol, crystals that were too anharmonic for this method or had imaginary modes came out at 0.3 to 4 times the measured value."}, "notes": ["Wavevectors q are in the reciprocal axes of the conventional cell.", "The values leave out spin–orbit coupling.", "The remaining notes are on the crystal's structure and ground state.", "The gap in r²SCAN+rVV10 is typically 20 to 30% too narrow, by our tests."], "caution": "Some of these results are doubtful; see the notes after them.", "values": {"conductivity_W_per_m_K": null}, "structure": {"cell": {"a": 8.941}, "sites": [["Hg", "12b", 0.3032, 0, 0.25], ["S", "8a", 0.2681, 0.2681, 0.2681], ["Cl", "8a", 0.0131, 0.0131, 0.0131]], "relaxed_in": "r²SCAN+rVV10", "starting_structure": "a measured one from the Crystallography Open Database"}, "ground_state": {"method": "r²SCAN+rVV10", "program": "dft", "energy_above_hull_meV_per_atom": 0, "magnetic_order": "none"}, "notes_on_the_results": {"notes": ["The conductivity isn't settled, since in displacements as large as thermal motion's at 600 K the cubic forces are 30.1% of the harmonic ones, and we trust force constants of the lattice at rest only up to 30%. The fitted force constants give no imaginary phonon.", "Its phonons' widths are on average 11.5% of their frequencies, where we trust this perturbation theory only up to 8%. Without four-phonon scattering, whose calculated rates are unsure once they are so high, the mean width would be 5.9%. The solution itself came to 0.45 W/(m K), as a mean over directions. That and the figures below may be far off, and count as no values. In our tests, crystals that were too anharmonic mostly came out at 0.4 to 0.9 times their measured conductivities, but CuI at 4 times. The force constants were fitted to the forces in 86 randomly displaced supercells, with Born charges found by perturbation theory with r²SCAN.", "The heat capacity is 1.60 MJ/(m³ K). In displacements as large as classical thermal motion's, the cubic forces are 30% of the harmonic ones. The strongest bonds set that figure, which says little of a loosely held atom. Over all the modes, most of which carry little heat, the phonons' widths are on average 11.5% of their frequencies, and would be 5.9% without four-phonon scattering. Four-phonon collisions make 36% of the scattering of those that carry the heat.", "Half of the heat is carried by phonons below 14 cm⁻¹, and nine tenths below 46, in a spectrum that reaches 320 and whose widest gap runs from 171 to 272. Half is carried by free paths of over 13 nm, in modes that hold 0.62% of the heat capacity. Half is carried by phonons that are faster than 1.2 km/s, and half by those that live longer than 11 ps. These medians follow whichever modes still carry the heat, so more scattering can raise them.", "By frequency, in steps of 10 cm⁻¹ from zero, the shares of the heat are 17, 53, 15, 4, 3, 2, 1 and 1%, with 4% above 80. By branch, counted from the lowest at each wavevector, the first 6 carry 31, 33, 20, 1, 2 and 1%, and the other 36 together 12%.", "These are the 8 modes with the largest shares of the heat on this mesh of 729 wavevectors, each with its number of equivalent wavevectors, its frequency, speed and lifetime, and their joint share: branch 3 at q = (1/9, 1/9, 0), ×12, 14 cm⁻¹, 2.3 km/s, 17 ps, 11.6%; branch 2 at q = (1/9, 1/9, 0), ×12, 7 cm⁻¹, 1.2 km/s, 52 ps, 9.9%; branch 2 at q = (2/9, 1/9, 1/9), ×24, 11 cm⁻¹, 1.2 km/s, 23 ps, 6.0%; branch 3 at q = (2/9, 1/9, 1/9), ×24, 24 cm⁻¹, 2.0 km/s, 5.6 ps, 4.3%; branch 1 at q = (2/9, 1/9, 1/9), ×24, 8 cm⁻¹, 0.98 km/s, 21 ps, 3.9%; branch 1 at q = (1/3, 1/9, 0), ×12, 13 cm⁻¹, 1.5 km/s, 13 ps, 2.5%; branch 1 at q = (1/3, 0, 1/9), ×12, 13 cm⁻¹, 1.4 km/s, 14 ps, 2.4%; branch 1 at q = (1/9, 1/9, 0), ×12, 3 cm⁻¹, 0.57 km/s, 58 ps, 2.4%. The modes nearest Γ also stand for the longer waves that the mesh misses, so their shares, and those of the lowest frequencies, depend on the mesh. The four-phonon rates are sampled at random, so the lifetime and share of a mode that is scattered mostly that way can be far off.", "It would be 44% higher without four-phonon scattering, the same with one isotope of each element, and 1% lower by relaxation times, which treat every collision as resisting the flow. Tunnelling between modes gives 38% of it, or 0.17 W/(m K), which is left out of the shares of the heat above. Our own correction for the longest sound waves, which phono3py's mesh samples poorly, gives 9% of the conductivity. In grains of 100 nm, whose walls scatter every phonon, it is 0.40 W/(m K), or 89% as much. That includes 0.17 W/(m K) of tunnelling, which was calculated again with the walls' scattering added to the modes' widths. Of the heat in those grains, tunnelling aside, half is carried below 17 cm⁻¹ and nine tenths below 50, and the lowest three branches carry 81%. Tunnelling isn't calculated again for the mean values without four-phonon scattering and with one isotope of each element, but is held at 0.17 W/(m K).", "By the fitted force constants, the lowest optical mode at Γ is 29 cm⁻¹, with 97% of its kinetic energy on Hg; and the lowest mode of the waves that double the cell, at N, is 13 cm⁻¹, moving the atoms mostly across the wavevector, with 83% of its kinetic energy on Hg. Under 40 cm⁻¹ the fit can be off by tens of cm⁻¹, and can hide a weak instability. A mode can be low because its atoms are heavy, so these shares needn't show which atom is held most loosely.", "At 600 K its phonons are strongly damped. Heat then also shifts their frequencies, which is left out, and can change the value by a third or more.", "A separate calculation of its harmonic spectrum, by frozen waves, found no imaginary mode at its own wavevectors.", "The remaining notes are on the crystal's structure and ground state.", "Only estimates put some other structures of this formula higher, so one may still be lower. They rest on stored DFT results in the DFT code's r²SCAN, shifted by a fit to the scale of the DFT code's r²SCAN+rVV10. Only the shift depends on structures that a learned potential relaxed."]}, "run_times": {"this_property": ["Drawing of randomly displaced supercells: 2 s on 4 vCPUs (AMD EPYC).", "r²SCAN+rVV10 single point, 78 runs: from 6 s (42 atoms, 4 k-points) to 28 s (70 atoms, 2×2×2 k-mesh) on 16 vCPUs (AMD EPYC), summing to 16 min.", "r²SCAN+rVV10 single point, 12 runs: from 16 s (56 atoms, 1 k-point) to 26 s (70 atoms, 1 k-point) on 4 vCPUs (AMD EPYC), summing to 4.1 min.", "r²SCAN DFPT permittivity and Born charges with their ground state (14 atoms, 4×4×4 k-mesh, further k-points of its own for the field's response): 19 s on 16 vCPUs (AMD EPYC).", "phono3py and FourPhonon, phonon Boltzmann transport with three-phonon scattering and randomly sampled four-phonon processes, after a fit of force constants to given forces (14 atoms, 729 three-phonon q-points): 3.5 min on 16 vCPUs (AMD EPYC).", "Together these used 5.4 vCPU-hours."]}}